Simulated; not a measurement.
{"formula": "Y3Pd3Ga8", "space_group": "C2/m", "property": "optical response and colour of a metal", "method": {"name": "r²SCAN", "program": "dft", "known_error": "In our tests on 21 metals, its reflectance near 633 nm missed the measured one by 4 percentage points in the median, but by 19 to 28 in copper, TiN and AuAl₂, and in an earlier test by 38 in VN."}, "notes": ["The spectrum is that of independent particles, without local fields or spin–orbit coupling. The free electrons' damping isn't calculated, but taken as 0.1 eV. The transitions between bands are smeared by 0.1 eV, and their lifetimes, which would smooth peaks and dips, are left out.", "A reflectance is a flat surface's at normal incidence, and the colour is that of its mirror reflection in daylight. They and ε are means over polarisations. The film is free-standing and has that mean ε, and the sunlight is AM1.5G. The sphere is far smaller than the wavelength, and a value for a range is a mean over photon energy.", "The lowest plasmon is taken as the first energy at which ε₁ rises through zero with an ε₂ under 2, or under 5 if that zero is sharp. The strongest peak of energy loss can lie far higher. Over 8 eV ε₁ often grazes zero, so the plasmon can be many eV wide, and another zero could have counted. Its energy hasn't been tested against measurement."], "structure": {"cell": {"a": 15.606, "b": 4.283, "c": 9.379, "beta": 126.1}, "sites": [["Y", "2a", 0, 0, 0], ["Y", "4i", 0.294, 0, 0.2938], ["Pd", "2c", 0, 0, 0.5], ["Pd", "4i", 0.3513, 0, 0.9912], ["Ga", "4i", 0.1413, 0, 0.428], ["Ga", "4i", 0.1481, 0, 0.8668], ["Ga", "4i", 0.3447, 0, 0.7165], ["Ga", "4i", 0.4985, 0, 0.3208]], "relaxed_in": "r²SCAN", "starting_structure": "a calculated one from the Alexandria database"}, "values": {"unscreened_plasma_energy_of_free_electrons_eV": 3.41, "least_unscreened_plasma_energy_over_polarisations_eV": 2.62, "polarisation_of_plasmon_and_onset": "in the direction in which the crystal conducts best", "lowest_plasmon_eV": 14.29, "interband_onset_eV": null, "reflectance_percent": {"450 nm": 53, "550 nm": 57, "633 nm": 60, "650 nm": 61}, "permittivity_at_633_nm": {"ε1": -4.9, "ε2": 23}, "interband_ε2": {"0.5 eV": 55, "0.75 eV": 49, "1 eV": 44, "1.25 eV": 36, "1.5 eV": 35, "2 eV": 23, "3 eV": 15, "5 eV": 8.2}, "plasmonic_quality_−ε1/ε2_at_633_nm": 0.21, "colour_CIELAB": {"L*": 81, "a*": 0, "b*": 4, "C*": 4}, "sunlight_absorbed_by_an_opaque_piece_percent": 39, "daylight_through_a_10_nm_film_percent": 21, "width_of_hyperbolic_range_eV": 0.0, "absorption_of_a_small_sphere_in_water_um2_per_um3": {"400 to 700 nm": 15, "700 to 1350 nm": 4.0}, "mean_interband_ε2_from_800_to_2500_nm": 43}, "ground_state": {"method": "r²SCAN", "program": "dft", "energy_above_hull_meV_per_atom": 32, "magnetic_order": "none"}, "notes_on_the_results": {"notes": ["The free electrons' plasma energy is 3.41 eV (4.4 along b, 2.9 at 12° from a and 2.6 at 24° from c). The plasmon is given for light polarised in the direction in which the crystal conducts best. With the transitions between bands, the lowest plasmon lies at 14.29 eV, where that polarisation's ε₁ rises through zero and ε₂, with the free electrons' part, is 0.57.", "For light polarised in the direction in which the crystal conducts best, the ε₂ of the transitions between bands is already over 1 at 0.3 eV, the lowest energy that is looked at, so no onset is given. A clear window, in which it stays under 1 just above the plasmon, is looked for only where the plasmon lies under 5 eV.", "At 633 nm, by axis, ε is −10 + 30i at 6° from a, −7.2 + 19i along b and 2.7 + 22i nearly perpendicular to the ab plane. Depending on the polarisation, the reflectance runs from 53 to 66%, a contrast of 13 points.", "The absorption of a small sphere of it in water has no strong, clear peak between 0.5 and 5 eV, but rises to 66 μm² per μm³ by 5 eV. The sphere's plasmon needs ε₁ near −3.5 and a small ε₂.", "From 0.49 eV to 2.51 eV, ε₁ is negative for one polarisation and positive for another. But to count as hyperbolic it has to be larger in size than ε₂ in both, and no such range is 0.05 eV wide. Within that stretch it comes nearest at 1.28 eV, where ε is −16 + 36i along b and 16 + 42i at 8° from a.", "The remaining notes are on the crystal's structure and ground state.", "Another structure of this formula, one from Alexandria in space group Immm, lies 32 meV per atom below the crystal."]}, "run_times": {"this_property": ["r²SCAN single point with independent-particle optics (14 atoms, 240 k-points, 120-point k-mesh for the optics, 202 bands, k·p interpolation between the k-points): 82 s on 16 vCPUs (Intel Xeon)."]}}